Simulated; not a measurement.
{"formula": "TaNb2As", "space_group": "I-4", "property": "electric field gradients and quadrupole couplings", "method": {"name": "r²SCAN", "program": "dft", "known_error": "In our tests on 74 crystals, 83 quadrupole couplings of various elements lay typically 10% from the measured ones, and within 25% four times in five, though small ones can be far off."}, "notes": ["The gradients are for atoms at rest. Vzz is the tensor's principal value of largest size. A coupling is the size of eQVzz/h, for the isotope's tabulated quadrupole moment Q (Stone, IAEA, INDC(NDS)-0833, 2021). A site's number counts its element's sites in the structure's order.", "Spin–orbit coupling is left out, which can move the gradients at and beside Ta. In our tests it moved some heavy elements' by next to nothing, and Bi's in Bi₂Se₃ by over half."], "caution": "Some of these results are doubtful; see the notes after them.", "values": {"sites": {"Ta": {"Vzz_1e21_V_per_m2": -22.8, "asymmetry": 0.08, "isotope": "181Ta", "quadrupole_coupling_size_MHz": 1745, "highest_NQR_line_MHz": 374}, "Nb1": {"Vzz_1e21_V_per_m2": -8.86, "asymmetry": 0.88, "isotope": "93Nb", "quadrupole_coupling_size_MHz": 68.6, "highest_NQR_line_MHz": 10.7}, "Nb2": {"Vzz_1e21_V_per_m2": 4.4, "asymmetry": 0.7, "isotope": "93Nb", "quadrupole_coupling_size_MHz": 34.0, "highest_NQR_line_MHz": 5.44}, "As": {"Vzz_1e21_V_per_m2": 6.39, "asymmetry": 0.56, "Vzz_axis": "towards a neighbouring Ta", "isotope": "75As", "quadrupole_coupling_size_MHz": 48.0, "highest_NQR_line_MHz": 25.2}}}, "structure": {"cell": {"a": 10.352, "c": 5.165}, "sites": [["Ta", "8g", 0.191, 0.2166, 0.2444], ["Nb", "8g", 0.0156, 0.6442, 0.987], ["Nb", "8g", 0.0834, 0.0961, 0.763], ["As", "8g", 0.0269, 0.7089, 0.4872]], "relaxed_in": "r²SCAN", "starting_structure": "a calculated one from the Alexandria database"}, "ground_state": {"method": "r²SCAN", "program": "dft", "energy_above_hull_meV_per_atom": 21, "magnetic_order": "none"}, "notes_on_the_results": {"notes": ["By Löwdin's projections, As's p orbital along the axis of Vzz holds 1.19 electrons, and the two across it 1.24 each on average. These counts move charge from anions to cations, so they compare only between sites with like neighbours, and to about 0.03 electron. In our tests an imbalance of under 0.2 electron followed the gradient poorly.", "At Ta, Nb1 and Nb2, a coarser mesh of k-points may change the gradient by up to a quarter, or by 0.04 × 10²¹ V/m² where it is small.", "Where the asymmetry is near 1, Vzz's sign and axis say little."]}, "run_times": {"this_property": ["r²SCAN single point with electric field gradients, 2 runs (16 atoms): 19 s (320 k-points) and 33 s (648 k-points) on 16 vCPUs (AMD EPYC).", "r²SCAN single point (16 atoms, 320 k-points): 23 s on 16 vCPUs (AMD EPYC).", "Together these used 20 vCPU-minutes."]}}